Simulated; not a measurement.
{"defect": "Si in place of Zr", "place": "3.5 Å from the electrode's outer plane at interface 1, in the orthorhombic Hf₀.₅Zr₀.₅O₂", "stack": "orthorhombic Hf₀.₅Zr₀.₅O₂ between W(001) electrodes with 6.0 more O per nm²", "series": ["Si in place of the oxide's cation, in a stack of orthorhombic Hf₀.₅Zr₀.₅O₂ between W(001) electrodes with 6.0 more O per nm², by its depth", "Impurities in place of the oxide's cation at interface 1, in a stack of orthorhombic Hf₀.₅Zr₀.₅O₂ between W(001) electrodes with 6.0 more O per nm², by the element", "Si in place of the oxide's cation at the interface, for orthorhombic Hf₀.₅Zr₀.₅O₂ between electrodes, by the electrode"], "model": "The clean cell has 274 atoms and an area of 133 Å², with sides of 11.4 and 11.7 Å. It repeats the electrode and the oxide with no vacuum, so it's a shorted capacitor with two interfaces, whose outer planes of metal are 18.6 Å apart. The electrode is 6 atomic planes of bcc W(001). It's strained by +3.0% and −1.2% in the plane, to fit the oxide, which has r²SCAN's lattice. The oxide has 8 O atoms beyond its formula for each interface. Its interior is polarised across the layers, from interface 2 towards interface 1, and its planes of Hf and Zr alternate. From interface 1 to 2, its planes of 10 cations have 18, 20, 20, 20, 20, 20 and 18 O atoms before, between and after them. The learned potential PET-MAD annealed its faces from 2200 K, with springs that kept the electrode whole and the layers from mixing. r²SCAN took the lowest of 3 such stacks, tried 14 local disturbances on it (none of the last round lowered it by over 0.06 eV), and relaxed its atoms and period. It is one model, and a real interface has many structures. ", "method": "Plane-wave PAW DFT, with waves that fade out about a cutoff of 510 eV and end at 561, a shifted 2×2×1 k-mesh and 0.2 eV of Gaussian smearing, extrapolated to none. The meta-GGA r²SCAN relaxed all the atoms. The screened hybrid HSE06, the meta-GGA LAK and the GGA PBEsol are single points on its structures. Each functional's last run had a search for lower electronic states, and a free spin unless a note says otherwise. A hybrid gives the oxide the widest gap of these, and is the least suited to the metal. The learned potential PET-MAD relaxed 13 starts at this site. r²SCAN relaxed 3 of the resulting forms. Before r²SCAN's lowest form was chosen, another learned potential relaxed 64 distortions of the best so far, and r²SCAN relaxed 2 of the new forms that it gave. The lattice is the clean stack's. Every formation energy includes r²SCAN's step to a 4×4×1 mesh, which is −0.03 eV. The oxide's band edges are its bulk's in the same functional, lined up by the potential at its inner atoms. The cell is neutral, so any charge on the defect comes from the electrodes, whose Fermi level sets it. Every value is for this cell's 7.5 × 10¹³ defects per cm², with no correction to a lone defect. Inside the oxide that density favours smaller charges, lowers a positive defect's levels and raises a negative one's. No value has vibrations or temperature.", "known_errors": "Against 10 measured barriers for electrons, in stacks with stoichiometric interfaces, HSE06 was 1.34 eV off on average (42% of their size), mostly too low. That failed our check, as it did no better between like cases than predicting no change. Against 8 measured barriers for electrons, in stacks with oxidised interfaces, HSE06 was 0.80 eV off on average (25% of their size), mostly too low. That failed our check, as it did no better between like cases than predicting no change. A defect's shift of the barrier had the measured sign in 9 of 9 cases in HSE06, as a median over sites, though 7 of those medians were under 0.1 eV. No formation energy or size of a shift was checked. Where this model's barriers differ from a real gate's, a defect inside the oxide can take another charge there, and its energy differs by about its charge times that. In r²SCAN, doubling the cell's area (at one k-point) lowered the formation energies of charged defects inside the oxide by 0.07 to 0.21 eV in HfO₂ (four cases, averaging 3.5% of their mean size) and by 0.4 to 0.5 eV in SiO₂ (three, 23%). It moved two in amorphous Al₂O₃ by −0.1 and +0.7 eV, the second of which had rebuilt the small cell's glass, and two at an interface by up to 0.06 eV. A harder search, from other random starts, agreed within 0.02 eV in 22 of 23 sampled cases, and lowered one O vacancy in a glass by 1.4 eV (23%). Both used only PET-MAD. Further starts from another learned potential lowered 5 of 50 cases by over 0.1 eV, by a median of 0.4 eV (19%) and up to 4.8, and the method says whether this case had those. No search annealed, so a lower form can still be missed, above all in a glass.", "notes": ["In r²SCAN the bonding also changed over 5 Å from the defect (W74–W78), which is particular to this model, and the bands' shifts include that dipole.", "The barrier's shift is this form's, and not the defect's in general. In r²SCAN another form, in which no atom has left its site, is 0.07 eV higher, and at this cell's density shifts it by −0.06 eV instead of −0.31.", "In LAK the spins of far atoms differ from the clean stack's, which adds noise to that energy."], "conventions": "A formation energy exchanges atoms with Si and hcp Zr. A solid element has its r²SCAN structure and no spin, and a hybrid's energy for a metal is a doubtful zero. Edges and peaks count from the Fermi level, and the near atoms' places from the defect, with z rising through the oxide from interface 1 to 2. The barrier runs from the Fermi level to the oxide's conduction edge. The bands' shift fades towards a far electrode because the two are shorted. The barrier's shift follows that of the bands back to the nearer interface, and a positive one raises the electrode's effective work function. A peak is one in the density of Kohn–Sham states on the oxide's atoms near the defect, between −5 and +2.8 eV, and isn't a charge transition level. An orbital of both spins that lay wholly on those atoms would count as two states.", "the_site_in_the_clean_stack_in_r²SCAN": [{"atom": "Zr93", "bonds_angstrom": ["O 2.05", "O 2.15", "O 2.16", "O 2.18", "O 2.27", "O 2.30", "O 2.33"], "bader_charge": 2.53}], "electron_barrier_of_the_clean_interface_eV": {"HSE06": 1.6, "LAK": 1.27, "r²SCAN": 1.24, "PBEsol": 1.06}, "agreement_of_the_functionals": {"formation_energy": "the same sign in all, with a spread of 0.35 eV, or 9% of its mean size", "shift_of_the_barrier": "the same sign in all, with a spread of 0.06 eV, or 19% of its mean size"}, "relaxed_structure": {"r²SCAN": {"bonds_angstrom": {"Si275": {"O81": 1.6, "O101": 1.64, "O113": 1.65, "O112": 1.7}}, "broken_bonds_angstrom": {"W74–W78": 3.7}, "largest_move_of_a_host_atom_angstrom": {"within 5 Å": 0.58, "beyond": 0.49}, "near_atoms_angstrom": {"Si275": [0.0, 0.0, 0.0], "O81": [-0.61, -0.26, -1.45], "O101": [1.09, -1.1, 0.53], "O113": [0.11, 1.52, 0.62], "O112": [-1.33, -0.5, 0.93], "O107": [2.77, 0.99, 0.7], "Zr92": [-2.8, -0.77, -0.85], "Hf122": [-1.87, 1.5, 1.89], "Hf123": [-0.53, -2.21, 2.04], "O266": [0.9, -2.19, -2.07], "O84": [0.48, 2.46, -2.1], "Hf127": [2.86, -0.78, 1.88], "O260": [-2.86, 1.08, -1.77], "O132": [1.01, -1.34, 3.12], "O88": [2.75, 0.86, -2.11], "W66": [0.1, -1.06, -3.42], "Zr96": [1.76, -3.1, -0.42]}}}, "other_minima_without_the_electronic_search": {"r²SCAN": [{"eV_higher": 0.07, "bonded_to": "five O"}, {"eV_higher": 0.16, "bonded_to": "four O"}, {"eV_higher": 0.26, "bonded_to": "four O"}, {"eV_higher": 0.62, "bonded_to": "four O"}]}, "electrons": {"HSE06": {"oxide_edges_nearest_the_defect_in_the_clean_stack_eV": {"valence": -3.92, "conduction": 1.65}, "those_edges_as_the_layer_of_defects_shifts_them_eV": {"valence": -4.11, "conduction": 1.46}, "peaks_that_it_adds_in_that_gap": "none found", "bader_electrons_gained_by_the_electrode": -0.04, "bader_charges": {"Si275": 3.28, "O81": -1.55, "O101": -1.57, "O113": -1.59, "O112": -1.57}, "their_changes_from_the_clean_stack": {"O81": -0.23, "O101": -0.17, "O113": -0.17, "O112": -0.19}, "spin_on_the_near_atoms_muB": 0.0, "shift_of_the_oxide's_bands_eV_by_distance_from_that_interface": {"4 Å": -0.21, "7 Å": -0.26, "10 Å": -0.21, "12 Å": -0.16, "15 Å": -0.14}}, "LAK": {"oxide_edges_nearest_the_defect_in_the_clean_stack_eV": {"valence": -3.26, "conduction": 1.32}, "those_edges_as_the_layer_of_defects_shifts_them_eV": {"valence": -3.44, "conduction": 1.14}, "peaks_that_it_adds_in_that_gap": "none found", "bader_electrons_gained_by_the_electrode": -0.05, "bader_charges": {"Si275": 3.33, "O81": -1.56, "O101": -1.58, "O113": -1.6, "O112": -1.58}, "their_changes_from_the_clean_stack": {"O81": -0.25, "O101": -0.18, "O113": -0.18, "O112": -0.2}, "spin_on_the_near_atoms_muB": 0.0, "shift_of_the_oxide's_bands_eV_by_distance_from_that_interface": {"4 Å": -0.19, "7 Å": -0.24, "10 Å": -0.19, "12 Å": -0.15, "15 Å": -0.13}}, "r²SCAN": {"oxide_edges_nearest_the_defect_in_the_clean_stack_eV": {"valence": -3.16, "conduction": 1.29}, "those_edges_as_the_layer_of_defects_shifts_them_eV": {"valence": -3.34, "conduction": 1.12}, "peaks_that_it_adds_in_that_gap": "none found", "bader_electrons_gained_by_the_electrode": -0.05, "bader_charges": {"Si275": 3.3, "O81": -1.54, "O101": -1.56, "O113": -1.58, "O112": -1.56}, "their_changes_from_the_clean_stack": {"O81": -0.26, "O101": -0.19, "O113": -0.18, "O112": -0.2}, "spin_on_the_near_atoms_muB": 0.0, "shift_of_the_oxide's_bands_eV_by_distance_from_that_interface": {"4 Å": -0.18, "7 Å": -0.23, "10 Å": -0.19, "12 Å": -0.14, "15 Å": -0.13}}, "PBEsol": {"oxide_edges_nearest_the_defect_in_the_clean_stack_eV": {"valence": -2.78, "conduction": 1.1}, "those_edges_as_the_layer_of_defects_shifts_them_eV": {"valence": -2.94, "conduction": 0.94}, "peaks_that_it_adds_in_that_gap": "none found", "bader_electrons_gained_by_the_electrode": -0.05, "bader_charges": {"Si275": 3.2, "O81": -1.48, "O101": -1.51, "O113": -1.53, "O112": -1.51}, "their_changes_from_the_clean_stack": {"O81": -0.26, "O101": -0.19, "O113": -0.19, "O112": -0.21}, "spin_on_the_near_atoms_muB": 0.0, "shift_of_the_oxide's_bands_eV_by_distance_from_that_interface": {"4 Å": -0.16, "7 Å": -0.21, "10 Å": -0.17, "12 Å": -0.12, "15 Å": -0.11}}}, "run_times": ["search of the defect's forms with the learned potential PET-MAD (274 atoms): 182 s on 16 vCPUs (Intel Xeon).", "relaxation with r²SCAN, 7 runs (274 atoms): 97 to 1,511 s each on 32 vCPUs (AMD EPYC, Intel Xeon).", "single point with r²SCAN, 4 runs (274 atoms): 347 to 1,193 s each on 32 vCPUs (AMD EPYC, Intel Xeon).", "relaxations with a learned potential, and not DFT (274 atoms): 14 s on one shared H100.", "single point with HSE06 (274 atoms): 322 s on one H200.", "single point with HSE06 (274 atoms): 287 s on one H100.", "single point with LAK, 2 runs (274 atoms): 2,525 to 4,591 s each on 32 vCPUs (AMD EPYC).", "single point with PBEsol, 2 runs (274 atoms): 509 to 816 s each on 32 vCPUs (AMD EPYC)."]}